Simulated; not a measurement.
{"formula": "FeCo2Al3", "space_group": "P4/mmm", "property": "relaxed structure and formation energy", "method": {"name": "r²SCAN", "program": "dft", "known_error": "On magnetic metals in our tests, it missed measured formation enthalpies by 0.08 eV per atom and volumes by 2% on average. Its competing phases and elements may have used one too. Put on one zero, their energies agreed within 0.13 meV per atom in nine of ten, but about one magnetic run in fifty ended in another state."}, "notes": ["A learned potential took the relaxation's first steps, and DFT finished it. No distortion of lower symmetry was looked for, except any that an order of spins or orbitals brings, so the crystal may be unstable against one.", "The hull is built from a list of measured and predicted phases of these elements, in the same method. Most of those were relaxed by a learned potential and then loosely by DFT, which in a few left the potential's cell as it was.", "In our tests the cohesive energies of 22 transition metals missed by 0.4 eV per atom on average, and a compound carries its elements' errors in proportion.", "The states at the Fermi level are averaged over about 0.1 eV.", "A label such as Al1 counts that element's sites, in the structure's order.", "The formation energy is relative to ferromagnetic bcc Fe, ferromagnetic fcc Co (lower in r²SCAN than its usual form) and fcc Al.", "Our list of phases has no other structure of this formula, so none was compared.", "r²SCAN puts the magnetic metals Cr, Fe and Co too low in energy beside many of their compounds, so one that has been made can seem unstable, most of all where that element is among its competing phases. In our tests, the formation energies of CoSb, Co₂P, Zr₂Co, HfCo₂, FeGe, FeSi and Cr₃Si lay about 0.1 to 0.2 eV per atom above measured ones, but those of Pt's alloys with Cr or Fe (CrPt₃, FePt, FePt₃ and Fe₃Pt) lay about as far below.", "r²SCAN can give a metal moments that are too large, or that the real one lacks, and can choose the wrong order."], "values": {"formation_energy_eV_per_atom": -0.427, "energy_above_hull_meV_per_atom": 12, "cohesive_energy_eV_per_atom": 4.58, "band_gap_eV": 0.0, "states_at_fermi_level_per_eV_per_atom": 0.22, "unenhanced_sommerfeld_coefficient_mJ_per_K2_per_mol_of_atoms": 0.51, "density_g_per_cm3": 5.99, "volume_Å3_per_atom": 11.76, "magnetic_order": "antiferromagnetic", "kind_of_order_is_decided_in_this_method": true, "net_moment_μB_per_formula_unit": 0.0, "dimensions_of_bonding": 3, "is_polar": false, "nearest_neighbours_Å": {"Co–Al": 2.45, "Fe–Al": 2.55}, "neighbours": {"Fe": "8 Al at 2.55 Å and 4 Fe at 2.79 Å", "Co": "8 Al at 2.45 Å and 4 Co at 2.79 Å", "Al1": "8 Co at 2.45 Å and 4 Al at 2.79 Å", "Al2": "4 Co at 2.45 Å, 4 Fe at 2.55 Å and 4 Al at 2.79 Å"}, "shortest_distances_of_other_pairs_Å": {"Fe–Co": 3.08}, "lowest_mixture_of_other_formulas": [{"formula": "CoAl", "space_group": "Pm-3m", "share_of_atoms": 0.667, "formation_energy_eV_per_atom": -0.537, "structure_is_from": "the Materials Project"}, {"formula": "Fe3Al4", "space_group": "C2/m", "share_of_atoms": 0.233, "formation_energy_eV_per_atom": -0.251, "structure_is_by_analogy": true}, {"formula": "Fe2Al", "space_group": "P-3m1", "share_of_atoms": 0.1, "formation_energy_eV_per_atom": -0.227, "structure_is_from": "Alexandria"}], "energy_above_that_mixture_meV_per_atom": 12}, "structure": {"cell": {"a": 2.791, "c": 9.054}, "sites": [["Fe", "1a", 0, 0, 0], ["Co", "2g", 0, 0, 0.3398], ["Al", "1d", 0.5, 0.5, 0.5], ["Al", "2h", 0.5, 0.5, 0.179]], "relaxed_in": "r²SCAN", "before_relaxation": {"source": "a calculated one from the Alexandria database", "space_group": "P4/mmm", "cell": {"a": 2.855, "c": 8.583}, "sites": [["Fe", "1a", 0, 0, 0], ["Co", "2g", 0, 0, 0.3348], ["Al", "1d", 0.5, 0.5, 0.5], ["Al", "2h", 0.5, 0.5, 0.1646]]}}, "notes_on_the_results": {"notes": ["The relaxed crystal is itself among the listed phases, one from Alexandria.", "Its electrons could fill whole bands, but these overlap the next by at least 1.05 eV."]}, "run_times": {"relaxation_and_ground_state": ["The learned potential PET-OMat, first guess at the structure, which DFT may not use (6 atoms): 9 s on 4 vCPUs (AMD EPYC).", "r²SCAN single point, 17 runs: from 4 s (6 atoms, 588 k-points, light settings) to 17 s (12 atoms, 392 k-points, spin-polarised, light settings) on 4 vCPUs (AMD EPYC), summing to 3.1 min.", "r²SCAN single point, 6 runs (spin-polarised): from 8 s (12 atoms, 400 k-points, light settings) to 26 s (24 atoms, 256 k-points, light settings) on 16 vCPUs (AMD EPYC), summing to 89 s.", "r²SCAN relaxation, 4 runs (6 atoms): from 7 s (588 k-points, 4 steps) to 31 s (486 k-points, spin-polarised, 13 steps) on 4 vCPUs (AMD EPYC), summing to 65 s.", "r²SCAN relaxation, 2 runs (12 atoms, 256 k-points, spin-polarised): 10 s (5 steps) and 12 s (6 steps) on 16 vCPUs (AMD EPYC).", "r²SCAN single point with band energies (12 atoms, 648 k-points, bands at 160 k-points, spin-polarised): 12 s on 16 vCPUs (AMD EPYC).", "Together these used 50 vCPU-minutes."]}}